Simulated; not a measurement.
{"formula": "BaSi6ON8", "space_group": "Imm2", "property": "point defect", "of": {"defect": "La on Ba's site"}, "method": {"name": "r²SCAN supercell at one k-point, searched from several starting structures in PBEsol, relaxed in VASP, given its energies by single points in our DFT code, corrected for its size, and set against HSE06's band edges", "program": "VASP 6.6.1 for the supercells' structures, with our DFT code for their energies, our DFT code for the band edges and the permittivity, and pydefect 0.10.1 for the correction", "known_error": "Twenty donors' levels were 0.15 eV from measured ones on average, but the seven deeper than 0.1 eV were 0.4 off and the worst 1.4; formation energies were 0.5 eV off for Schottky and Frenkel pairs, nearly all in halides, and a like calculation of neutral oxygen vacancies was 0.8 eV off. All those tests but the oxygen vacancies' had VASP's energies for the supercells, and not our DFT code's. The cells weren't relaxed again in our DFT code, which would usually change the energies only slightly."}, "notes": ["Charges from +1 to −3 were calculated, in a supercell of 64 atoms whose images lie 9.5 Å apart. There, at one mean-value k-point, away from Γ, VASP relaxed 17 defect structures with PBEsol, and then, with r²SCAN, the best at each charge that the defect held. A relaxation stops, often at its first step in the second functional, once it is predicted to gain under 4 meV more in the first or 8 meV in the second, and that gain is counted. One that runs out of steps may have up to 50 meV left. The size correction (after Kumagai and Oba) uses a static permittivity of 11.3 to 11.9 by axis.", "Where La has a partly filled d or f shell, its levels are less sure, since r²SCAN misplaces such a shell.", "This La has its usual valence at a charge of +1, so at −2 and −3 the last electrons may be trapped on the host's atoms beside it. Only the nearest neighbours are listed, so longer bonds may be left out. HSE06 often makes so wide a gap too narrow, by a few tenths of an eV or, in the widest, by over 2 eV, so levels may lie further from one edge or both than is given, and one just inside the true gap may be missed. The edges' error also passes into the formation energies of charged states, and of those with a shallow or localised carrier.", "The remaining notes are on the crystal's structure and ground state.", "The gap in r²SCAN is typically 20 to 30% too narrow, by our tests."], "caution": "Some of these results are doubtful; see the notes after them.", "values": {"host_band_gap_eV": 5.62, "stable_charges": [1, 0], "further_charges_may_be_stable": true, "transition_levels": [{"charges": "+1/0", "above_valence_band_eV": null, "below_conduction_band_eV": null}], "formation_energy_with_fermi_level_at_valence_band_top_eV": {"+1": -1.98, "0": null}, "formation_energy_with_fermi_level_in_mid_gap_eV": 0.83, "growth_for_these_energies": {"favours_the_defect": "most", "chemical_potentials_from_elements_at_0_K_eV": {"La": -2.09, "Ba": -1.83}, "in_equilibrium_with": ["solid Si₃N₄ from the Materials Project", "solid BaSi₆N₈ from the Materials Project", "solid LaSi₃N₅ from the Materials Project", "solid BaLa₄Si₃O₁₃ (structure by analogy)"]}, "unpaired_electrons": {"+1": 0, "0": 1}}, "structure": {"cell": {"a": 8.12, "b": 9.717, "c": 4.841}, "sites": [["Ba", "2a", 0, 0, 0], ["Si", "4d", 0, 0.339, 0.4615], ["Si", "8e", 0.1959, 0.3406, 0.9653], ["O", "2b", 0, 0.5, 0.379], ["N", "4c", 0.2282, 0, 0.4356], ["N", "4d", 0, 0.3121, 0.8111], ["N", "8e", 0.1747, 0.2776, 0.3037]], "relaxed_in": "r²SCAN", "starting_structure": "a calculated one from the Materials Project"}, "ground_state": {"method": "r²SCAN", "program": "our DFT code", "energy_above_hull_meV_per_atom": 0, "magnetic_order": "none"}, "notes_on_the_results": {"notes": ["Aligned by the mean electrostatic potential, HSE06's valence-band top lies 0.66 eV below r²SCAN's, and its conduction-band bottom 0.19 eV above r²SCAN's, whose gap is 4.77 eV with the supercell's settings. Unless it is said below, a deep level stays put while those edges move, so its depth changes by that edge's shift.", "The formation energies and levels are from single points in our DFT code with r²SCAN, at the same k-point, on the structures that VASP relaxed: the perfect cell's and the defect's at charges of +1, 0, −1, −2 and −3. The elements' energies are our DFT code's too, as the chemical potentials are. The structures, the spins, the orbitals that decide which states count and the relaxation that follows a capture are VASP's. So are r²SCAN's own gap and band edges above.", "At a charge of +1, it has 7 N at 2.47 to 3.51 Å, where Ba had 10 N at 2.81 to 3.38 Å (of which 3 N are now 3.57 Å away), and lies 0.5 Å off the site. At a charge of 0, with one unpaired electron and 68% of the atoms' spin on one La, it has 7 N at 2.43 to 3.52 Å, where Ba had 10 N at 2.81 to 3.38 Å (of which 3 N are now 3.75 to 3.91 Å away), and lies 0.8 Å off the site. At a charge of −1, it has 5 N at 2.41 to 3.00 Å, where Ba had 10 N at 2.81 to 3.38 Å (of which 5 N are now 3.64 to 4.02 Å away), and lies 0.9 Å off the site. At a charge of −2, with one unpaired electron and 64% of the atoms' spin on one La, it has 5 N at 2.68 to 3.19 Å and 3 Si at 2.99 to 3.15 Å, where Ba had 10 N at 2.81 to 3.38 Å (of which 7 N are now 3.48 to 4.17 Å away), and lies 0.9 Å off the site. At a charge of −3, it has 4 N at 2.67 to 3.22 Å and 3 Si at 2.91 to 2.97 Å, where Ba had 10 N at 2.81 to 3.38 Å (of which 7 N are now 3.42 to 4.17 Å away), and lies 0.9 Å off the site.", "The following capture's numbers are only for information, and aren't settled, since the energy of one of its two charges isn't. At a charge of 0 the defect can capture a hole from the valence-band top, which frees 4.30 eV. The atoms then move, by 3.8 amu^½ Å in mass-weighted distance, and give 0.89 eV to phonons, so the emission peaks at 3.42 eV. Of that relaxation, 0.26 eV is the correction for the cell's size, mostly for the ions' polarisation beyond it. The motion and its forces are only those within the cell. By the forces that set off that motion, the phonons' mean energy is 68 meV, and so the Huang–Rhys factor is 13. That makes the band 0.58 eV wide at half its height in the cold, and 0.62 eV at 300 K. The two states' parabolas cross 3.3 eV up, which is the classical barrier to capture without light. Any error in HSE06's gap passes into these energies.", "At a charge of 0 the electron settles on La, whose empty 4f levels r²SCAN puts too low, so that charge's energy and levels aren't settled. At a charge of −2 the electron settles on La, whose empty 4f levels r²SCAN puts too low, so that charge's energy and levels aren't settled. Whether a charge more negative than 0 is stable isn't known, since that turns on an energy that this method can't give.", "N₂ and O₂ are taken as no richer than at 1000 K and 1 bar, and all else is at 0 K. With the Fermi level less than 1.98 eV above the valence-band top its energy is below zero, so it would form until it had pushed the Fermi level back.", "Since r²SCAN puts La's 4f levels too low, the charge of 0 may not be stable at all.", "At one or more charges, the potentials at the distant atoms, on which the correction for the supercell's size is aligned, disagree among themselves. So that correction is unusually uncertain there, and the values that it's likeliest to spoil aren't given."]}, "run_times": {"this_property": ["Our DFT code, r²SCAN single point, 7 runs: from 7 s (16 atoms, 45 k-points) to 49 s (64 atoms, 1 k-point, spin-polarised, charged cell) on 4 vCPUs, summing to 3.2 min.", "Our DFT code, HSE06 single point with band energies (16 atoms, 32 k-points, bands at 3 k-points): 35 s on 16 vCPUs (AMD EPYC).", "Our DFT code, r²SCAN single point with band energies (16 atoms, 108 k-points, bands at 4 k-points): 18 s on 4 vCPUs (AMD EPYC).", "Our DFT code, r²SCAN DFPT Γ-point phonons, permittivity and Born charges with their ground state (16 atoms, 45 k-points, further k-points of its own for the field's response): 31 s on 16 vCPUs (AMD EPYC).", "pydefect, finite-size charge corrections, 20 runs: 1 to 3 s each on 4 vCPUs (AMD EPYC), summing to 38 s.", "Its runs, timed or not, include those on the perfect crystal, and any on an element, but not those behind its hull of competing phases."]}}